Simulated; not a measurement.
{"formula": "Y5GaS5", "space_group": "C2/m", "property": "orbital make-up of the electronic states", "method": {"name": "r²SCAN, with Löwdin's projections of the states", "program": "our DFT code", "known_error": "In our tests on 61 crystals, our DFT code and VASP agreed within 0.05 eV on a centre and 1 point on a share nine times in ten, but another choice of orbitals often changes a share by 10 to 60% of itself, and typically moves a centre by 0.1 eV, or by 0.3 for an early metal's d and 0.7 for a metal's p."}, "notes": ["Our DFT code projects the states on free atoms' orbitals, made orthogonal by Löwdin's method, and our own script averages over energy, so counts and shares are approximate.", "A shell's centre is the mean energy of the middle 80% of its filled states, over all its element's atoms, and its marks are the means around their 10% and 90% points. Its count includes its share of the bonds, so a formally empty shell has one too.", "Energies are from the Fermi level, and states are counted down to −17 eV. A shell may have gaps between its marks, so its centre is a mean and needn't be a level. Weight in a distant band can pull a mark far out, and the centre too.", "Densities of states are of both spins, and are converged to about 5%, except beside narrow peaks and in dips. Those at the Fermi level are averaged over about 0.1 eV, so beside a steep edge they take in its tail.", "The rest of the states lies in shells that aren't named, such as most elements' outer s, or in no orbital, as between the atoms. Most metals' empty p shells aren't projected on, so their neighbours' counts and shares take in part of that weight.", "The d shell of Y is wide enough to take in part of the neighbours' states, so its weight in the filled states and at the Fermi level can be too high."], "values": {"filled_shells": {"Y 4d": {"electrons_per_atom": 1.9, "centre_eV": null, "lower_mark_eV": null, "upper_mark_eV": -0.5}, "Ga 4s": {"electrons_per_atom": 1.2, "centre_eV": -5.9, "lower_mark_eV": -6.4, "upper_mark_eV": -4.1}, "Ga 4p": {"electrons_per_atom": 2.6, "centre_eV": -0.85, "lower_mark_eV": -3.3, "upper_mark_eV": -0.3}, "S 3p": {"electrons_per_atom": 4.7, "centre_eV": -3.88, "lower_mark_eV": -4.9, "upper_mark_eV": -2.7}}, "states_at_the_fermi_level_per_eV_per_atom": 0.13, "mean_states_per_eV_per_atom_in_ranges_from_the_fermi_level": {"−1.5 to 0 eV": 0.36, "−0.3 to 0 eV": 0.23, "0 to 0.3 eV": 0.099, "0 to 1.5 eV": 0.23}, "shares_at_the_fermi_level_percent": {"Y 4d": 53, "Ga 4p": 31, "S 3p": 11, "the rest": 5}, "states_at_the_fermi_level_per_eV_per_atom_of_its_element": {"Y 4d": 0.15, "Ga 4s": 0.001, "Ga 4p": 0.44, "S 3p": 0.032}}, "structure": {"cell": {"a": 12.636, "b": 5.586, "c": 7.952, "beta": 108.47}, "sites": [["Y", "2a", 0, 0, 0], ["Y", "4i", 0.3349, 0, 0.6631], ["Y", "4i", 0.3397, 0, 0.1756], ["Ga", "2b", 0, 0.5, 0], ["S", "2d", 0, 0.5, 0.5], ["S", "4i", 0.1747, 0, 0.3328], ["S", "4i", 0.1737, 0, 0.8429]], "relaxed_in": "r²SCAN", "starting_structure": "a calculated one from the Alexandria database"}, "ground_state": {"method": "r²SCAN", "program": "our DFT code", "energy_above_hull_meV_per_atom": 66, "magnetic_order": "none"}, "notes_on_the_results": {"notes": ["Part of Y 4d lies far down, among the s bands, which pull its lower mark down to −10.2 eV, and can pull its centre too, which comes out at −3.39 eV, so neither is given as a value.", "Within 1.5 eV of the Fermi level the density of states, per eV and atom and averaged over about 0.1 eV, is highest (0.77) at −0.70 eV. It stays above half of that from −0.97 to −0.38 eV. Unaveraged, it is under 0.002, as in a gap or a very light band, from about −2.17 to −1.27 eV."]}, "run_times": {"this_property": ["Our DFT code, r²SCAN single point with density of states (11 atoms, 245 k-points, 1,521-point k-mesh for the density of states): 30 s on 16 vCPUs (AMD EPYC)."]}}